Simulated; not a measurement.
{"formula": "Sc3Ni2Ga", "space_group": "P4/mmm", "property": "relaxed structure and formation energy", "method": {"name": "r²SCAN", "program": "dft", "known_error": "On alloys and other crystals with few anions or none in our tests, it missed measured formation enthalpies by 0.05 eV per atom and volumes by 1.5% on average. Its competing phases and elements may have used any of our builds. Put on one zero, their energies agreed within 0.13 meV per atom in nine of ten, but about one magnetic run in fifty ended in another state."}, "notes": ["A learned potential took the relaxation's first steps, and DFT finished it. No distortion of lower symmetry was looked for, except any that an order of spins or orbitals brings, so the crystal may be unstable against one.", "The hull is built from a list of measured and predicted phases of these elements, in the same method. Most of those were relaxed by a learned potential and then loosely by DFT, which in a few left the potential's cell as it was.", "In our tests the cohesive energies of 22 transition metals missed by 0.4 eV per atom on average, and a compound carries its elements' errors in proportion.", "The states at the Fermi level are averaged over about 0.1 eV.", "A label such as Sc1 counts that element's sites, in the structure's order.", "The formation energy is relative to hcp Sc (ferromagnetic in r²SCAN, unlike the real metal; the moments lower that metal by about 40 meV per Sc atom), ferromagnetic fcc Ni and α-Ga.", "Our list of phases has no other structure of this formula, so none was compared."], "values": {"formation_energy_eV_per_atom": -0.533, "energy_above_hull_meV_per_atom": 23, "cohesive_energy_eV_per_atom": 4.57, "band_gap_eV": 0.0, "states_at_fermi_level_per_eV_per_atom": 0.63, "unenhanced_sommerfeld_coefficient_mJ_per_K2_per_mol_of_atoms": 1.47, "density_g_per_cm3": 5.36, "volume_Å3_per_atom": 16.63, "magnetic_order": "none", "dimensions_of_bonding": 3, "is_polar": false, "nearest_neighbours_Å": {"Sc–Ni": 2.71, "Sc–Ga": 2.89}, "neighbours": {"Sc1": "8 Ni at 2.76 Å and 6 Sc (2 at 3.09 and 4 at 3.19 Å)", "Sc2": "4 Ni at 2.71 Å, 4 Ga at 2.89 Å and 6 Sc (1 at 3.09, 4 at 3.19 and 1 at 3.62 Å)", "Ni": "8 Sc (4 at 2.71 and 4 at 2.76 Å), 5 Ni at 3.19 Å and 1 Ga at 3.30 Å", "Ga": "8 Sc at 2.89 Å, 4 Ga at 3.19 Å and 2 Ni at 3.30 Å"}, "lowest_mixture_of_other_formulas": [{"formula": "ScNi", "space_group": "Pm-3m", "share_of_atoms": 0.444, "formation_energy_eV_per_atom": -0.466, "structure_is_from": "the Materials Project"}, {"formula": "Sc3Ga2", "space_group": "I4/mcm", "share_of_atoms": 0.278, "formation_energy_eV_per_atom": -0.643, "structure_is_from": "the Materials Project"}, {"formula": "Sc2Ni2Ga", "space_group": "Immm", "share_of_atoms": 0.278, "formation_energy_eV_per_atom": -0.615, "structure_is_by_analogy": true}], "energy_above_that_mixture_meV_per_atom": 23}, "structure": {"cell": {"a": 3.193, "c": 9.792}, "sites": [["Sc", "1a", 0, 0, 0], ["Sc", "2g", 0, 0, 0.3154], ["Ni", "2h", 0.5, 0.5, 0.163], ["Ga", "1d", 0.5, 0.5, 0.5]], "relaxed_in": "r²SCAN", "before_relaxation": {"source": "a calculated one from the Alexandria database", "space_group": "P4/mmm", "cell": {"a": 3.195, "c": 9.976}, "sites": [["Sc", "1a", 0, 0, 0], ["Sc", "2g", 0, 0, 0.3154], ["Ni", "2h", 0.5, 0.5, 0.1638], ["Ga", "1d", 0.5, 0.5, 0.5]]}}, "notes_on_the_results": {"notes": ["The relaxed crystal is itself among the listed phases, one from Alexandria.", "No lower state came from starting with parallel or opposed spins."]}, "run_times": {"relaxation_and_ground_state": ["The learned potential PET-OMat, first guess at the structure, which DFT may not use (6 atoms): 9 s on 4 vCPUs (AMD EPYC).", "r²SCAN single point, 13 runs: from 6 s (6 atoms, 384 k-points, light settings) to 28 s (12 atoms, 192 k-points, spin-polarised, light settings) on 4 vCPUs (AMD EPYC), summing to 2.8 min.", "r²SCAN relaxation (6 atoms, 392 k-points, 4 steps): 12 s on 4 vCPUs (AMD EPYC).", "r²SCAN relaxation (6 atoms, 864 k-points, 5 steps): 7 s on 16 vCPUs (AMD EPYC).", "r²SCAN single point with band energies (6 atoms, 432 k-points, bands at 207 k-points): 15 s on 4 vCPUs (AMD EPYC).", "Together these used 15 vCPU-minutes."]}}